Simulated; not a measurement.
{"formula": "C7H7ClCuNO2", "space_group": "P2_1/c", "property": "point defect", "of": {"defect": "C vacancy", "site": ["C", "4e", 0.1674, 0.18, 0.7063]}, "method": {"name": "r²SCAN+rVV10 supercell at one k-point, searched from several starting structures in PBEsol, corrected for its size, and set against HSE06's band edges", "program": "VASP 6.6.1, with our DFT code for the band edges and the permittivity, and pydefect 0.10.1 for the correction"}, "notes": ["Only the nearest neighbours are listed, so longer bonds may be left out.", "The remaining notes are on the crystal's structure and ground state.", "r²SCAN binds monovalent Cu in halides too weakly against divalent Cu and the metal, by 0.3 to 0.5 eV for each Cu atom in our tests against measurement. So it makes the real CuCl, CuBr and CuI unstable, and halides with less Cu too stable.", "r²SCAN+rVV10 puts Cu's and Ag's filled d levels too high, so such a compound's gap is typically 0.6 to 1.1 eV too narrow, and can close."], "caution": "Some of these results are doubtful; see the notes after them.", "values": {"stable_charges": null, "transition_levels": null, "formation_energy_with_fermi_level_at_valence_band_top_eV": null, "formation_energy_with_fermi_level_in_mid_gap_eV": null}, "structure": {"cell": {"a": 3.655, "b": 15.549, "c": 13.325, "beta": 97}, "sites": [["N", "4e", 0.2457, 0.1623, 0.1113], ["H", "4e", -0.0047, 0.2555, 0.8267], ["H", "4e", 0.0729, 0.5942, 0.1784], ["H", "4e", 0.136, 0.1186, 0.7426], ["H", "4e", 0.1776, 0.5492, 0.3015], ["H", "4e", 0.2685, 0.0401, 0.2618], ["H", "4e", 0.4242, 0.23, -0.0063], ["H", "4e", 0.4261, 0.5548, 0.0521], ["Cu", "4e", 0.2536, 0.0551, 0.0321], ["C", "4e", 0.0309, 0.0831, 0.2498], ["C", "4e", 0.0912, 0.2439, 0.2529], ["C", "4e", 0.1279, 0.1657, 0.2039], ["C", "4e", 0.1674, 0.18, 0.7063], ["C", "4e", 0.2884, 0.184, 0.6111], ["C", "4e", 0.3262, 0.236, 0.067], ["C", "4e", 0.3755, 0.1041, 0.5601], ["O", "4e", 0.3166, 0.0332, 0.5964], ["O", "4e", 0.4813, 0.6139, 0.025], ["Cl", "4e", 0.3083, 0.5826, 0.5888]], "relaxed_in": "r²SCAN+rVV10", "starting_structure": "a measured one from the Crystallography Open Database"}, "ground_state": {"method": "r²SCAN+rVV10", "program": "our DFT code", "energy_above_hull_meV_per_atom": 188, "magnetic_order": "none"}, "notes_on_the_results": {"notes": ["Charges from +2 to −2 were calculated, in a supercell of 228 atoms whose images lie 11.0 Å apart. There, at one mean-value k-point, away from Γ, VASP relaxed ten defect structures with PBEsol, and then, with r²SCAN+rVV10, the best at each charge that the defect held. A relaxation stops, often at its first step in the second functional, once it is predicted to gain under 4 meV more in the first or 8 meV in the second, and that gain is counted. One that runs out of steps may have up to 50 meV left. The size correction (after Kumagai and Oba) uses a static permittivity taken as 3.8 to 7.9 by axis. In our DFT code's perturbation theory with r²SCAN a polar vibration is too near zero in frequency to fix the permittivity, and that vibration is taken as real and very soft. Of two sites it is on the one that is lowest at a charge of 0, by 0.74 eV in PBEsol. Its other charges were started only there, and on another site its levels may differ. Of the seven sites that C has, only three were calculated.", "The band edges are HSE06's, by our DFT code, 2.6 eV apart. Aligned by the mean electrostatic potential, HSE06's valence-band top lies 0.97 eV below r²SCAN+rVV10's, and its conduction-band bottom 0.37 eV above r²SCAN+rVV10's, whose gap is 1.22 eV with the supercell's settings. Unless it is said below, a deep level stays put while those edges move, so its depth changes by that edge's shift.", "The defect's levels aren't settled, since at a charge of +2 and +1 a run didn't finish or didn't settle.", "The study goes on without counting those runs of the defect, so none of the numbers below is settled. That leaves no calculated state at a charge of +2 and +1, though one there may be stable. It may lie far lower, so any formation energy below may be far too high, and any charge beyond those that were calculated is a guess. As the Fermi level rises through the gap, the defect's charge goes from 0 to −1. (0/−1) lies 2.21 eV above the valence-band top and 0.34 eV below the conduction-band bottom. But one of the defect's orbitals is on the border between those that move with their band edge and those that don't, which leaves its acceptor level (between 2.21 and 2.56 eV above the valence-band top) and its deepest level (between 0.00 and 0.34 eV from the nearer band edge) unsettled.", "At a charge of 0, one H atom nearby moves 1.8 Å, into the empty site, and then has 1 C at 1.10 Å, while 2 other H atoms move 1.1 to 1.5 Å, and 3 atoms have between them formed 1 C–H bond of 1.10 Å and 1 C–C bond of 1.49 Å. At a charge of −1, with one unpaired electron, one H atom nearby moves 2.0 Å, into the empty site, and then has 1 C at 1.10 Å, while 2 other H atoms move 1.2 to 1.4 Å, and 3 atoms have between them formed 1 C–H bond of 1.10 Å and 1 C–C bond of 1.50 Å.", "Formation energy, not settled: 0.45 eV with the Fermi level in mid-gap (0.45 eV at the valence-band top and 0.11 eV at the conduction-band bottom), with a chemical potential, counted from the element at 0 K, of 0.00 eV for C, in equilibrium with elemental C, elemental Cu, solid CO₂ from the Materials Project, solid H₂O from the Materials Project, solid NH₄Cl from the Materials Project and solid Cu₃Cl₄ from OQMD. By these energies the crystal can't form from Cl₂, H₂, N₂ and O₂ at 1000 K and 1 bar (−1.20 eV for Cl, −0.71 eV for H, −1.03 eV for N and −1.10 eV for O), so, of the growths that its competing phases allow, the one that needs the least of those gases is taken, whether or not it is the best. These energies put the crystal 188 meV per atom above its competing phases of other formulas, so it is taken as level with them, which narrows the chemical potentials' range or fixes them.", "At a charge of −1 the defect can capture a hole from the valence-band top, which frees 2.21 eV. Its luminescence isn't settled, since its level (0/−1) turns on whether one of its orbitals moves with a band edge, which is in doubt, so these numbers are only for information. The atoms then move, by 2.2 amu^½ Å in mass-weighted distance, and give 0.32 eV to phonons, so the emission peaks at 1.89 eV. Of that relaxation, 0.18 eV is the correction for the cell's size, mostly for the ions' polarisation beyond it. The motion and its forces are only those within the cell. By the forces that set off that motion, the phonons' mean energy is 147 meV, and so the Huang–Rhys factor is 2.2. That makes the band 0.51 eV wide at half its height in the cold, and 0.51 eV at 300 K. The two states' parabolas cross 2.8 eV up, which is the classical barrier to capture without light. Any error in HSE06's gap passes into these energies.", "At a charge of +2 and +1 at least one starting structure didn't settle, or rearranged the whole cell, and is left out. It didn't settle on every site, so a lower one may have been missed.", "The remaining notes are on the crystal's structure and ground state.", "Its volume ends 6% smaller than in the measured structure from which it began. The calculation leaves out thermal and zero-point expansion."], "on_the_method": {"known_error": "This sort of defect wasn't checked systematically, but donors' levels deeper than 0.1 eV were 0.4 eV from measured ones on average, and anion vacancies' 0.6 eV; formation energies were 0.5 eV off for Schottky and Frenkel pairs, nearly all in halides, and a like calculation of neutral oxygen vacancies was 0.8 eV off."}}, "run_times": {"this_property": ["Our DFT code, r²SCAN single point, 2 runs (76 atoms): 10 s (16 k-points) and 20 s (60 k-points) on 16 vCPUs (AMD EPYC).", "Our DFT code, r²SCAN single point with band energies, 4 runs (76 atoms): from 14 s (16 k-points, bands at 29 k-points) to 42 s (16 k-points, bands at 81 k-points) on 16 vCPUs, summing to 93 s.", "Our DFT code, HSE06 single point with band energies (76 atoms, 12 k-points, bands at 2 k-points): 2.6 min on 32 vCPUs (AMD EPYC).", "Our DFT code, r²SCAN DFPT Γ-point phonons, permittivity and Born charges with their ground state (76 atoms, 40 k-points, further k-points of its own for the field's response): 11 min on 16 vCPUs (Intel Xeon).", "pydefect, finite-size charge corrections, 6 runs: 4 to 5 s each on 4 vCPUs, summing to 25 s.", "Its runs, timed or not, include those on the perfect crystal, and any on an element, but not those behind its hull of competing phases."]}}